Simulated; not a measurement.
{"formula": "K2P3", "space_group": "Fddd", "property": "core-level shift in X-ray photoemission", "of": {"line": "P 2p", "reference": "CoP, in space group 62"}, "method": {"name": "r²SCAN without spin–orbit coupling, with a core electron taken out of one atom in a supercell of 60 atoms, and the valence electrons relaxed (ΔSCF). Our own script subtracts the reference crystal's result", "program": "VASP 6.6.1, with our DFT code and pydefect 0.10.1 for a charged supercell's images", "known_error": "In our tests on 31 lines of mostly covalent crystals with a gap and no oxygen or halogen, it missed the measured shifts by 0.3 eV on average, usually too high, and by about 0.9 in diamond, AlN and ZnS, while in ionic oxides most shifts were about 1 eV too high."}, "notes": ["The hole leaves the supercell charged. The screening part includes a correction of +0.38 eV for its periodic images, with the electrons' permittivity of 3.6 to 5.2 that our DFT code gives in r²SCAN.", "Counted from the valence band's top, as the known error's measurements of such crystals are too, a shift tells as much of that top as of the atom's charge. Counted from the Fermi level, as most spectra are, the line would lie higher by up to that top's real distance from the conduction band. The top is r²SCAN's, whose error differs between kinds of state, so a small shift between two crystals with unlike tops may be the functional's.", "The sites of P are numbered as the structure lists them, and a value without a site is the mean over its atoms.", "A positive shift is a higher binding energy than the reference's. The initial-state part is from the level's depth in the ground state, and the screening part is positive where the hole is screened less well than in the reference. Satellites, vibrations and surfaces are left out.", "The level's depth is from the crystal's own cell, and the screening part from two runs of the supercell with the same settings, with the hole and without. There the hole's atom is a species of its own, and the others may have softer PAW files.", "The reference was calculated at its measured structure.", "The remaining notes are on the crystal's structure and ground state.", "The gap in r²SCAN+rVV10 is typically 20 to 30% too narrow, by our tests."], "structure": {"origin_choice": 2, "cell": {"a": 8.242, "b": 14.646, "c": 18.573}, "sites": [["K", "16g", 0.125, 0.125, 0.2508], ["K", "16g", 0.125, 0.125, 0.4891], ["P", "16f", 0.125, 0.4782, 0.125], ["P", "32h", 0.1021, 0.3014, 0.8769]], "relaxed_in": "r²SCAN+rVV10", "starting_structure": "a calculated one from the Materials Project"}, "values": {"binding_energy_from_the_valence_band_top_eV": 128.81, "binding_energy_shift_eV": -0.69, "initial_state_part_eV": -1.51, "screening_part_eV": 0.81, "binding_energy_from_the_valence_band_top_by_site_eV": {"P1": 128.78, "P2": 128.82}, "binding_energy_shift_by_site_eV": {"P1": -0.72, "P2": -0.68}, "initial_state_part_by_site_eV": {"P1": -1.53, "P2": -1.49}, "screening_part_by_site_eV": {"P1": 0.81, "P2": 0.81}, "counted_from": "the valence band's top", "reference_counted_from": "the Fermi level"}, "ground_state": {"method": "r²SCAN+rVV10", "program": "our DFT code", "energy_above_hull_meV_per_atom": 0, "magnetic_order": "none"}, "run_times": {"this_property": ["Our DFT code, r²SCAN DFPT permittivity and Born charges with their ground state (20 atoms, 32 k-points, further k-points of its own for the field's response): 29 s on 16 vCPUs (Intel Xeon).", "pydefect, image-charge correction: 2 s on 4 vCPUs (AMD EPYC).", "Its runs, timed or not, include those on its reference."]}}